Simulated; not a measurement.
{"formula": "MgSb2Se4", "space_group": "Cmc2_1", "property": "band gap", "method": {"name": "HSE06, without phonons or spin–orbit coupling, but for the values that name the coupling", "program": "dft", "known_error": "In our tests on 150 semiconductors to which it gave 1 to 4 eV, HSE06 missed the measured gap by 0.3 eV on average, and was up to about 1 eV too narrow in ionic ones."}, "notes": ["HSE06's band edges were sought on its k-mesh, at points where the ground state's bands lie at or near their edges, and where its own levels pointed to a narrower gap. So a place that symmetry doesn't fix is usually taken from those bands, and is only rough.", "The change that spin–orbit coupling makes to the gap is from HSE06 made self-consistent with it.", "In our tests on 16 gaps under 4 eV, HSE06 with the coupling was 0.2 eV narrower than measured on average, and it can be 1 eV narrower in an ionic crystal.", "Coordinates of k are in the reciprocal axes of the conventional cell."], "structure": {"cell": {"a": 3.965, "b": 13.313, "c": 14.28}, "sites": [["Mg", "4a", 0, 0.1221, 0], ["Sb", "4a", 0, 0.1754, 0.377], ["Sb", "4a", 0, 0.4173, 0.1305], ["Se", "4a", 0, 0.0476, 0.1749], ["Se", "4a", 0, 0.1968, 0.8242], ["Se", "4a", 0, 0.2452, 0.5477], ["Se", "4a", 0, 0.4857, 0.9593]], "relaxed_in": "r²SCAN+rVV10", "starting_structure": "a calculated one, made by putting other elements into a structure from the Materials Project or the Crystallography Open Database and relaxing it with the learned potential PET-OMat"}, "values": {"band_gap_eV": 1.64, "gap_type": "indirect", "valence_top_at": "near k = (0.11, 0, 0)", "conduction_bottom_at": "near k = (0, 0.52, 0.29)", "least_direct_gap_eV": 1.75, "least_direct_gap_at": "near k = (0, 0.52, 0.18)", "band_gap_with_spin_orbit_eV": 1.53, "least_direct_gap_with_spin_orbit_eV": 1.67}, "ground_state": {"method": "r²SCAN+rVV10", "program": "dft", "energy_above_hull_meV_per_atom": 0, "band_gap_eV": 1.31, "band_gap_with_spin_orbit_eV": 1.21, "magnetic_order": "none"}, "run_times": {"this_property": ["HSE06 single point with band energies, 2 runs (14 atoms): 32 s (12 k-points, bands at 3 k-points) and 70 s (40 k-points, bands at 7 k-points) on 16 vCPUs.", "HSE06+SOC single point with band energies (14 atoms, 12 k-points, bands at 3 k-points): 2.9 min on 32 vCPUs (AMD EPYC).", "Together these used 2.0 vCPU-hours."]}}